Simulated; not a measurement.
{"formula": "YB12", "space_group": "Fm-3m", "property": "surface energy and work function", "of": {"face": "(1 0 0)", "terminations": ["4 B, with 4 B at 1.21 Å beneath it as cut", "YB4, with 4 B at 1.26 Å beneath it as cut"]}, "method": {"name": "r²SCAN on a slab", "program": "dft", "known_error": "In our r²SCAN tests, work functions were 0.2 eV too low on average and up to 0.7 (37 faces of 16 crystals), and five elements' mean surface energies within 21% of measurement; compounds' are untested."}, "notes": ["The surface stress is rough: in our test on one face of a metal, it went from 0.8 to 1.9 N/m with the mesh and the thickness.", "The cut breaks 28.5 B–B (1.79 Å) and 28.5 Y–B (2.78 Å) bonds per nm², for the two new faces together.", "The slab's two sides differ, so its energy and stress are their means, and any pair of numbers is in the order of the terminations.", "The slab is bare and stoichiometric. A learned potential (PET-OMat) chose its cut and starting positions, from which r²SCAN relaxed it, with its middle held. A reconstruction may have been missed, and no other thickness was tried."], "structure": {"cell": {"a": 7.49}, "sites": [["Y", "4a", 0, 0, 0], ["B", "48i", 0.5, 0.1689, 0.1689]], "relaxed_in": "r²SCAN", "starting_structure": "a measured one from the Crystallography Open Database", "slab": {"atoms": 78, "thickness_A": 11.2, "surface_cell": {"a": 7.49, "b": 7.49, "gamma": 90.0}}}, "values": {"mean_surface_energy_J_per_m2": 2.72, "work_function_eV": [5.13, 3.51], "mean_tensile_surface_stress_averaged_over_directions_N_per_m": 2.1, "outer_atoms_move_out_from_slab_middle_A": [{"B": -0.18}, {"Y": -0.11, "B": {"least": -0.27, "greatest": 0.01}}]}, "measured": ["Measured on YB12 (Fm-3m): work function 4.59 eV (298 K).", "Measured on YB12 (Fm-3m): work function 4.6 eV."], "ground_state": {"method": "r²SCAN", "program": "dft", "energy_above_hull_meV_per_atom": 0, "magnetic_order": "none"}, "notes_on_the_results": {"notes": ["Relaxing forms new B–B bonds of 1.68 Å in place of severed ones, and doubles the face's cell."]}, "run_times": {"this_property": ["The learned potential PET-OMat, first guess at the structure, which DFT may not use (13 atoms): 8 s on 4 vCPUs (AMD EPYC).", "The learned potential PET-OMat, screening and relaxations of candidate slabs, 3 runs (at most 112 atoms): from 93 s (1 face) to 4.3 min (7 faces) on 16 vCPUs (AMD EPYC), summing to 7.8 min.", "r²SCAN relaxation in a fixed cell, 4 runs (cell with vacuum): from 56 s (39 atoms, 49 k-points, 6 steps) to 6.0 min (104 atoms, 21 k-points, 8 steps) on 16 vCPUs (AMD EPYC), summing to 14 min.", "r²SCAN single point, 6 runs: from 18 s (39 atoms, 121 k-points, cell with vacuum) to 89 s (78 atoms, 64 k-points, cell with vacuum) on 16 vCPUs (AMD EPYC), summing to 4.6 min.", "r²SCAN single point, 2 runs (13 atoms): 28 s (1,815 k-points) and 59 s (2,200 k-points) on 4 vCPUs (AMD EPYC).", "Together these used 7.2 vCPU-hours.", "These runs were for 4 cuts of its faces together."]}}